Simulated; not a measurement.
{"formula": "Cu2InAlS4", "space_group": "I-42m", "property": "point defect", "of": {"defect": "Al on In's site"}, "method": {"name": "DD-RSH-CAM supercell at one k-point, with the atoms held where r²SCAN left them after a search in PBEsol, and corrected for its size", "program": "VASP 6.6.1, with our DFT code for the band gap and the permittivities, and pydefect 0.10.1 for the correction", "known_error": "This sort of defect wasn't checked systematically, but donors' levels deeper than 0.1 eV were 0.4 eV from measured ones on average, and anion vacancies' 0.2 eV."}, "notes": ["Charges from +2 to −2 were calculated, in a supercell of 48 atoms whose images lie 10.1 Å apart. There, at one mean-value k-point, away from Γ, VASP relaxed twelve defect structures with PBEsol, and then, with r²SCAN, the best at each charge that the defect held. A relaxation stops, often at its first step in the second functional, once it is predicted to gain under 4 meV more in the first or 8 meV in the second, and that gain is counted. One that runs out of steps may have up to 50 meV left. The size correction (after Kumagai and Oba) uses a static permittivity of 8.7 to 9.8 by axis.", "An electron that might trap itself beside it wasn't sought. Only the nearest neighbours are listed, so longer bonds may be left out.", "The remaining notes are on the crystal's structure and ground state.", "r²SCAN puts Cu's and Ag's filled d levels too high, so such a compound's gap is typically 0.6 to 1.1 eV too narrow, and can close."], "structure": {"cell": {"a": 5.416, "c": 10.739}, "sites": [["Cu", "4d", 0, 0.5, 0.25], ["In", "2a", 0, 0, 0], ["Al", "2b", 0, 0, 0.5], ["S", "8i", 0.2325, 0.2325, 0.3689]], "relaxed_in": "r²SCAN", "starting_structure": "a calculated one from the Alexandria database"}, "values": {"host_band_gap_eV": 2.41, "stable_charges": [0], "transition_levels": []}, "ground_state": {"method": "r²SCAN", "program": "our DFT code", "energy_above_hull_meV_per_atom": 4, "magnetic_order": "none"}, "notes_on_the_results": {"notes": ["VASP then ran DD-RSH-CAM on one of the defect's structures and on the perfect cell, with the atoms held. Those are the states that were stable in r²SCAN or might become so, and the hybrid hasn't tested any other charge. The valence-band top is the perfect cell's highest level, moved by r²SCAN's step from its k-point to the true top, and the gap of 2.4 eV is DD-RSH-CAM's by our DFT code. DD-RSH-CAM's share of exact exchange falls from 100% at short range to 15% at long range, which is the inverse of the crystal's electronic permittivity, and is half way between at 0.4 Å. In our tests DD-RSH-CAM gives Cu₂O its measured gap, but makes those of CuCl, CuBr and CuI 0.5 to 0.8 eV too wide.", "The defect is neutral at every Fermi level, with no level found in the gap. No positive state was found to be stable in the gap. No negative state was found to be stable in the gap.", "Counting from the valence-band top, the study from r²SCAN's energies, in HSE06's gap of 1.8 eV, has no level in the gap.", "At a charge of 0, it has 4 S at 2.29 Å, where In had 4 S at 2.49 Å."]}, "run_times": {"this_property": ["Our DFT code, r²SCAN DFPT permittivity and Born charges with their ground state (8 atoms, 147 k-points, 9×9×9 k-mesh for the density and further k-points of its own for the field's response): 41 s on 16 vCPUs (AMD EPYC).", "Our DFT code, RPA@r²SCAN dielectric matrix at one q-point with its ground state (8 atoms, 4 k-points, 657 empty bands, 150 eV screening cutoff): 11 s on 16 vCPUs (AMD EPYC).", "Our DFT code, DD-RSH-CAM single point (8 atoms, 5×5×5 k-mesh): 43 s on 16 vCPUs (AMD EPYC).", "Our DFT code, DD-RSH-CAM's screened stand-in single point with band energies (8 atoms, 5×5×5 k-mesh, bands at 1 k-point): 54 s on 16 vCPUs (AMD EPYC).", "Our DFT code, r²SCAN single point (8 atoms, 75 k-points): 8 s on 4 vCPUs (AMD EPYC).", "Our DFT code, HSE06 single point with band energies (8 atoms, 5×5×5 k-mesh, bands at 1 k-point): 44 s on 16 vCPUs (AMD EPYC).", "Our DFT code, r²SCAN single point with band energies (8 atoms, 147 k-points, bands at 4 k-points): 9 s on 4 vCPUs (AMD EPYC).", "Our DFT code, r²SCAN DFPT Γ-point phonons, permittivity and Born charges with their ground state (8 atoms, 147 k-points, 9×9×9 k-mesh for the density and further k-points of its own for the field's response): 49 s on 16 vCPUs (AMD EPYC).", "pydefect, finite-size charge corrections, 11 runs: 2 to 3 s each on 4 vCPUs (AMD EPYC), summing to 25 s.", "Its runs, timed or not, include those on the perfect crystal, and the semilocal search for the defect's structures."]}}